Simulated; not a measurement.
{"material": "amorphous SiO₂/largely crystalline HfO₂ with an oxide layer of Ba, at 3.6×10¹⁴ cations/cm²", "family": "thinner and thicker dipole layers between amorphous silica and largely crystalline hafnia", "design": {"dopant": "Ba", "codopant": null, "share": 50, "cations": 4}, "added_cations_1e14_per_cm2": {"Ba": 3.63}, "method": "Learned potentials made this structure. NEP89 quenched the two films, and PET-MAD relaxed them, and then, with every mass set to 25 u, melted the middle of the stack at 5000 K, held it at 3200 K for 4.5 ps, cooled it to 1400 K in 9 ps and then to 100 K, and relaxed it. r²SCAN at 500 eV (PAW, Γ point, dipole correction) then relaxed it for up to 12 steps, towards 0.12 eV/Å. Atoms tagged 0 stayed where the potentials put them, and those tagged 2 moved as one body. The undoped stacks' and crystalline oxides' values were calculated beforehand in the DFT code, with the same PAW files. A threshold shift is the vacuum step of a blank, which is the same stack with a layer of HfO₂, less this stack's. The blank's layer has as many cations as this one. What HSE06 adds to the blank is taken from a blank with eight. No cell was tested for whether bonds still join the silica to the hafnia.", "check_against_measurements": "At this dose the method failed its check. With La, Al and Y, mean shifts from the blank were 0.165 V off, where predicting no shift gives 0.166, though the three came out in the measured order. From the stack with no layer, which wasn't the check's zero, they were 0.05 V off. The measured values were interpolated or scaled from other doses, and the other elements and quantities are unchecked at this one. No measured shift was compared for Ba.", "limits": "There is no silicon channel, gate metal or fixed charge, and the layer was put at the interface by hand. The potentials have no explicit long-range electrostatics. PET-MAD's energies favour large dipoles more than r²SCAN's do, so it probably exaggerates differences between layers. The slab's free faces can set its gap. The melt's height is fixed by an assumed volume for each oxide, which the added thickness mostly repeats.", "note": "This is one small glass. Its step scatters from glass to glass by 0.6 to 1.2 V, depending on the layer, so only the mean of many is a prediction. A state's shares are as the DFT code divides it among the atoms, and another division would give other shares.", "zero_of_the_shifts": "The blank only adds HfO₂ to HfO₂, which should shift nothing, yet its vacuum step lies 0.21 ± 0.05 V from that of the stack with no layer, for an unknown cause. So the zero of these shifts is unsure by about that much, and those from the blank were mostly more negative than the measured ones.", "threshold_shift_of_all_cells_V": {"mean": -0.871, "standard_error": 0.087, "cells": 127, "mean_from_the_stack_with_no_layer": -0.658}, "r2SCAN": {"vacuum_step_hafnia_less_silica_eV": -1.075, "slab_gap_eV": 4.084, "highest_filled_state_shares": {"Si": 0.01, "O": 0.92, "Hf": 0.02, "Ba": 0.04}, "lowest_empty_state_shares": {"Si": 0.01, "O": 0.44, "Hf": 0.54, "Ba": 0.01}, "threshold_shift_V": -0.246, "largest_force_left_eV_per_angstrom": 0.061, "dopants": {"Ba": {"effective_coordination_number": 5.08, "oxygen_bond_angstrom": 2.679, "share_of_its_oxygens_on_Si": 0.78, "share_of_its_oxygens_on_Hf": 0.44}}, "Si_O_Si_bridges": 41, "oxygens_on_one_Si": 14, "O_O_bonds": 0}, "structure_from_the_learned_potentials": {"cell_angstrom": [10.5, 10.5, 28.0], "elements": "Si Si O O O O Si Si O Si Si Si O O Si O O O O O Si Si Si O Si Si O O Si Si O Si O O O O O Si Si O O O O O O O O O O O Si O Si O O O Si O O O Si O O O O O O O O Si Si O O O O O Hf Hf Hf O O O Hf O O O O O Hf O Hf O Hf O O O O Hf O O Hf O Hf Hf Hf O O Hf Hf O Hf O O O O O Hf O O O O O Hf Hf Hf O Hf O Hf O O O O O O Hf O O O O O Hf O Hf O Ba O Ba Ba O O Ba", "tags": "11101110100010000010101010011111000100001110011001001010010111100110010111211111121212222121212112221222111211222212111221212112221111222222112111111111", "positions_angstrom": [[0.185, 0.145, 10.913], [8.302, 0.879, 9.103], [1.746, 5.733, 9.477], [2.651, 1.291, 7.146], [3.451, 8.186, 10.561], [5.149, 2.032, 11.407], [7.745, 9.455, 18.221], [8.625, 1.405, 6.037], [1.95, 6.363, 15.882], [2.862, 2.906, 7.077], [1.826, 6.92, 8.43], [10.411, 3.842, 5.987], [3.191, 7.999, 17.91], [6.499, 3.457, 7.31], [7.624, 4.631, 7.354], [4.256, 3.054, 6.155], [7.015, 5.874, 6.53], [8.949, 10.359, 5.614], [5.53, 7.123, 11.688], [7.37, 8.236, 5.488], [5.556, 0.716, 12.319], [3.783, 0.12, 7.184], [2.735, 4.502, 9.858], [3.461, 9.398, 6.153], [6.629, 8.332, 11.586], [7.291, 8.768, 8.695], [8.755, 1.414, 7.68], [7.284, 6.116, 14.889], [6.176, 3.006, 12.331], [8.153, 3.849, 10.167], [6.911, 1.528, 12.889], [0.434, 7.03, 15.729], [2.096, 7.242, 5.283], [6.136, 8.044, 7.805], [7.091, 1.838, 5.551], [3.148, 6.724, 12.693], [9.135, 4.276, 6.9], [0.604, 6.722, 5.771], [6.324, 7.329, 6.341], [3.176, 3.6, 8.535], [0.174, 1.708, 11.35], [10.311, 9.623, 12.047], [7.943, 2.266, 9.863], [7.843, 4.937, 8.918], [9.776, 2.42, 5.405], [7.383, 8.095, 10.146], [1.49, 8.41, 8.951], [1.421, 3.504, 6.57], [3.222, 7.095, 7.606], [9.667, 4.108, 10.79], [3.409, 7.758, 6.128], [8.639, 8.682, 7.736], [3.966, 6.804, 11.342], [4.869, 7.239, 5.619], [5.876, 9.807, 11.602], [10.0, 7.893, 5.506], [8.78, 8.806, 6.087], [1.802, 10.378, 10.495], [7.026, 10.352, 8.942], [7.152, 4.033, 11.458], [0.392, 3.272, 11.571], [5.483, 3.779, 13.5], [1.844, 3.67, 10.932], [5.224, 0.85, 6.959], [3.758, 9.966, 8.645], [0.267, 3.577, 13.178], [3.972, 5.362, 10.506], [0.204, 5.249, 5.15], [0.657, 6.54, 7.388], [2.666, 9.287, 9.648], [5.748, 2.313, 6.438], [9.571, 0.1, 9.726], [6.43, 6.025, 19.224], [6.343, 2.602, 19.039], [7.991, 2.495, 22.844], [7.641, 8.205, 12.782], [2.442, 5.723, 17.728], [5.416, 4.326, 18.703], [5.036, 7.555, 18.661], [6.333, 9.262, 18.965], [1.011, 9.566, 19.144], [2.741, 6.0, 22.838], [7.625, 6.179, 16.733], [10.432, 2.498, 22.787], [8.941, 2.461, 15.689], [7.993, 5.994, 22.84], [2.734, 9.499, 22.842], [10.386, 7.751, 20.831], [9.137, 7.747, 22.417], [8.991, 9.475, 19.3], [6.55, 9.495, 21.317], [0.731, 0.878, 17.168], [9.138, 0.744, 22.419], [1.036, 6.1, 19.115], [7.663, 4.242, 21.028], [3.934, 5.878, 19.034], [0.425, 0.782, 14.222], [3.884, 0.746, 22.417], [5.136, 0.745, 20.833], [7.666, 0.743, 21.031], [2.159, 9.609, 17.354], [5.137, 7.744, 20.83], [3.884, 7.748, 22.414], [3.887, 4.247, 22.419], [10.035, 0.806, 18.768], [9.045, 2.624, 18.491], [0.143, 7.765, 14.353], [1.301, 6.0, 21.311], [4.02, 1.0, 15.4], [0.519, 8.174, 16.994], [6.551, 5.994, 21.316], [7.664, 7.746, 21.029], [5.136, 4.246, 20.834], [10.388, 0.746, 20.832], [5.808, 1.495, 16.109], [10.433, 5.999, 22.784], [10.128, 4.271, 18.766], [4.464, 0.474, 13.504], [2.998, 9.784, 15.532], [2.414, 7.75, 21.023], [2.416, 0.75, 21.026], [3.653, 3.907, 17.622], [6.55, 2.492, 21.317], [0.318, 2.462, 14.911], [1.298, 9.5, 21.312], [6.796, 4.298, 17.101], [2.266, 2.4, 17.605], [10.428, 9.5, 22.787], [1.301, 2.498, 21.314], [2.739, 2.499, 22.843], [5.719, 7.0, 16.911], [2.431, 2.342, 15.542], [9.031, 5.923, 18.641], [1.029, 4.134, 17.316], [5.175, 9.495, 22.785], [9.138, 4.244, 22.415], [5.181, 2.495, 22.791], [5.183, 5.999, 22.79], [7.986, 9.496, 22.85], [2.415, 4.248, 21.028], [1.031, 2.427, 19.248], [7.382, 2.317, 17.03], [10.387, 4.244, 20.829], [10.014, 7.715, 18.746], [3.399, 0.76, 17.597], [8.751, 10.057, 14.101], [8.245, 8.145, 17.392], [2.052, 9.075, 13.177], [4.765, 5.876, 14.52], [8.131, 0.363, 17.508], [9.723, 6.028, 16.108], [8.952, 6.027, 13.125]]}, "structure_after_r2SCAN": {"cell_angstrom": [10.5, 10.5, 28.0], "elements": "Si Si O O O O Si Si O Si Si Si O O Si O O O O O Si Si Si O Si Si O O Si Si O Si O O O O O Si Si O O O O O O O O O O O Si O Si O O O Si O O O Si O O O O O O O O Si Si O O O O O Hf Hf Hf O O O Hf O O O O O Hf O Hf O Hf O O O O Hf O O Hf O Hf Hf Hf O O Hf Hf O Hf O O O O O Hf O O O O O Hf Hf Hf O Hf O Hf O O O O O O Hf O O O O O Hf O Hf O Ba O Ba Ba O O Ba", "tags": "11101110100010000010101010011111000100001110011001001010010111100110010111211111121212222121212112221222111211222212111221212112221111222222112111111111", "positions_angstrom": [[0.212, 0.153, 10.908], [8.303, 0.887, 9.11], [1.763, 5.74, 9.486], [2.651, 1.291, 7.146], [3.47, 8.216, 10.565], [5.273, 2.103, 11.409], [8.227, 9.462, 18.181], [8.625, 1.405, 6.037], [2.401, 6.402, 15.833], [2.862, 2.906, 7.077], [1.826, 6.92, 8.43], [10.411, 3.842, 5.987], [3.692, 8.052, 17.88], [6.499, 3.457, 7.31], [7.624, 4.631, 7.354], [4.256, 3.054, 6.155], [7.015, 5.874, 6.53], [8.949, 10.359, 5.614], [5.575, 7.195, 11.685], [7.37, 8.236, 5.488], [5.74, 0.771, 12.257], [3.783, 0.12, 7.184], [2.778, 4.522, 9.852], [3.461, 9.398, 6.153], [6.713, 8.372, 11.582], [7.291, 8.768, 8.695], [8.755, 1.414, 7.68], [7.749, 6.091, 14.798], [6.302, 3.061, 12.35], [8.199, 3.868, 10.167], [7.098, 1.584, 12.812], [0.895, 7.089, 15.694], [2.096, 7.242, 5.283], [6.136, 8.044, 7.805], [7.091, 1.838, 5.551], [3.23, 6.768, 12.72], [9.135, 4.276, 6.9], [0.604, 6.722, 5.771], [6.324, 7.329, 6.341], [3.176, 3.6, 8.535], [0.196, 1.714, 11.359], [10.408, 9.614, 12.051], [7.965, 2.287, 9.86], [7.843, 4.937, 8.918], [9.776, 2.42, 5.405], [7.446, 8.09, 10.14], [1.492, 8.407, 8.959], [1.421, 3.504, 6.57], [3.222, 7.095, 7.606], [9.734, 4.106, 10.761], [3.409, 7.758, 6.128], [8.639, 8.682, 7.736], [4.006, 6.842, 11.35], [4.869, 7.239, 5.619], [6.0, 9.864, 11.519], [10.0, 7.893, 5.506], [8.78, 8.806, 6.087], [1.816, 10.414, 10.448], [7.026, 10.352, 8.942], [7.226, 4.103, 11.46], [0.457, 3.275, 11.551], [5.618, 3.778, 13.56], [1.908, 3.654, 10.907], [5.224, 0.85, 6.959], [3.758, 9.966, 8.645], [0.424, 3.631, 13.145], [4.005, 5.408, 10.492], [0.204, 5.249, 5.15], [0.657, 6.54, 7.388], [2.67, 9.291, 9.641], [5.748, 2.313, 6.438], [9.565, 0.108, 9.749], [6.896, 6.043, 19.192], [6.806, 2.63, 19.003], [8.478, 2.52, 22.813], [7.705, 8.277, 12.803], [2.905, 5.756, 17.68], [5.872, 4.358, 18.664], [5.523, 7.58, 18.623], [6.82, 9.273, 18.934], [1.489, 9.59, 19.124], [3.228, 6.025, 22.806], [8.094, 6.186, 16.639], [10.92, 2.523, 22.756], [9.347, 2.482, 15.69], [8.48, 6.019, 22.808], [3.222, 9.524, 22.81], [10.874, 7.776, 20.799], [9.625, 7.772, 22.386], [9.464, 9.486, 19.27], [7.038, 9.52, 21.285], [1.178, 0.885, 17.146], [9.626, 0.769, 22.388], [1.519, 6.114, 19.09], [8.151, 4.266, 20.996], [4.404, 5.91, 18.981], [0.716, 0.847, 14.156], [4.372, 0.771, 22.386], [5.624, 0.77, 20.801], [8.153, 0.768, 21.0], [2.629, 9.646, 17.347], [5.625, 7.769, 20.799], [4.372, 7.773, 22.383], [4.374, 4.272, 22.387], [10.494, 0.824, 18.743], [9.504, 2.639, 18.469], [0.558, 7.903, 14.37], [1.788, 6.025, 21.28], [4.427, 1.047, 15.392], [1.008, 8.18, 16.995], [7.038, 6.019, 21.284], [8.152, 7.771, 20.998], [5.624, 4.27, 20.803], [10.876, 0.771, 20.8], [6.263, 1.48, 16.056], [10.921, 6.024, 22.753], [10.59, 4.28, 18.746], [4.712, 0.501, 13.48], [3.411, 9.819, 15.51], [2.902, 7.775, 20.991], [2.903, 0.774, 20.994], [4.096, 3.927, 17.592], [7.037, 2.517, 21.286], [0.678, 2.521, 14.87], [1.786, 9.524, 21.28], [7.248, 4.323, 17.069], [2.69, 2.445, 17.548], [10.916, 9.524, 22.755], [1.789, 2.523, 21.282], [3.227, 2.524, 22.811], [6.21, 7.045, 16.862], [2.812, 2.362, 15.49], [9.512, 5.933, 18.576], [1.467, 4.172, 17.273], [5.663, 9.52, 22.753], [9.625, 4.268, 22.383], [5.669, 2.52, 22.759], [5.671, 6.024, 22.759], [8.474, 9.52, 22.818], [2.903, 4.273, 20.996], [1.498, 2.457, 19.214], [7.802, 2.33, 17.032], [10.875, 4.269, 20.797], [10.489, 7.724, 18.722], [3.848, 0.821, 17.551], [8.953, 10.19, 14.103], [8.726, 8.16, 17.343], [2.318, 9.295, 13.155], [5.176, 6.065, 14.405], [8.584, 0.38, 17.481], [10.182, 6.076, 16.024], [9.431, 6.294, 13.014]]}, "run_times": ["melt and quench of 2 cells with the learned potential PET-MAD, 64 runs (152 atoms): 2,449 to 5,325 s each on 4 vCPUs (AMD EPYC, Intel Xeon).", "r²SCAN relaxation, 127 runs (152 atoms): 85 to 1,193 s each on 16 vCPUs (AMD EPYC, Intel Xeon).", "HSE06 single point, 4 runs (152 atoms): 328 to 542 s each on 16 vCPUs (AMD EPYC)."]}